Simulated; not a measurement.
{"formula": "Sr2AlNbO6", "space_group": "Fm-3m", "property": "Seebeck coefficient against doping and temperature", "of": {"carriers": "electrons"}, "method": {"name": "Boltzmann equation at a constant relaxation time, on HSE06's bands with spin–orbit coupling, as our own script fitted them to its levels and r²SCAN's", "program": "The DFT code and BoltzTraP2 26.3.1"}, "notes": ["BoltzTraP2 interpolated the bands from 66 k-points that symmetry leaves distinct, and misses further points near the edges by about 1 meV.", "Each mass is that of one parabolic band with as many electrons and the same conductivity or Seebeck coefficient.", "While one sign of carrier conducts, the coefficient depends on how the relaxation time changes with energy, and not on its length. The second set of values has scattering in proportion to the density of states, which in doped crystals missed measurements by more, nearly always falling short, and sometimes had the wrong sign.", "Doping only moves the Fermi level in the static crystal's bands, which is crude at 10²¹ per cm³. Phonon drag and polarons are left out, and whether the crystal can be so doped or so heated isn't calculated.", "The remaining notes are on the crystal's structure and ground state.", "In a wide-gap oxide of Ti, V, Nb, Ta, Mo or W, the gap in r²SCAN is typically 0 to 15% below the measured edge of absorption, by our tests."], "caution": "Some of these results are doubtful; see the notes after them.", "values": {"net_doping_per_cm3": [1e+18, 1e+19, 1e+20, 1e+21], "seebeck_coefficient_microvolt_per_K": {"300 K": [-609, -413, -227, -96], "600 K": [-728, -530, -335, -162], "900 K": [-786, -588, -391, -203]}, "seebeck_coefficient_with_scattering_by_density_of_states_microvolt_per_K": {"300 K": [-525, -329, -152, -43], "600 K": [-640, -443, -251, -99], "900 K": [-709, -511, -316, -142]}, "conductivity_over_relaxation_time_1e18_per_ohm_m_s": {"300 K": [0.025, 0.25, 2.4, 23], "600 K": [0.023, 0.23, 2.3, 21], "900 K": [0.021, 0.21, 2.1, 20]}, "fermi_level_above_the_conduction_band_bottom_eV": {"300 K": [-0.11, -0.05, 0.02, 0.13], "600 K": [-0.29, -0.17, -0.05, 0.1], "900 K": [-0.5, -0.32, -0.14, 0.06]}, "conductivity_mass_in_electron_masses": {"300 K": [1.1, 1.1, 1.2, 1.3], "600 K": [1.2, 1.2, 1.2, 1.3], "900 K": [1.4, 1.4, 1.4, 1.4]}, "seebeck_mass_in_electron_masses": {"300 K": [2.5, 2.5, 2.6, 3.4], "600 K": [3.1, 3.1, 3.1, 3.4], "900 K": [3.2, 3.2, 3.2, 3.3]}, "highest_power_factor_over_relaxation_time_1e10_W_per_m_K2_s": {"300 K": 21, "600 K": 56, "900 K": 82}, "doping_at_that_power_factor_per_cm3": {"300 K": 1e+21, "600 K": 1e+21, "900 K": 1e+21}, "seebeck_coefficient_at_that_power_factor_microvolt_per_K": {"300 K": -96, "600 K": -162, "900 K": -203}, "with_a_coefficient_of_at_least_100_microvolt_per_K": {"highest_power_factor_over_relaxation_time_1e10_W_per_m_K2_s": {"300 K": 20}, "doping_at_that_power_factor_per_cm3": {"300 K": 9e+20}, "seebeck_coefficient_at_that_power_factor_microvolt_per_K": {"300 K": -100}}, "gap_of_these_bands_eV": 4.48}, "structure": {"cell": {"a": 7.788}, "sites": [["Sr", "8c", 0.25, 0.25, 0.25], ["Al", "4a", 0, 0, 0], ["Nb", "4b", 0.5, 0.5, 0.5], ["O", "24e", 0.2455, 0, 0]], "relaxed_in": "r²SCAN", "starting_structure": "a calculated one from the Materials Cloud three-dimensional crystals database, as copied in the data set Massive Atomic Diversity"}, "ground_state": {"method": "r²SCAN", "program": "dft", "energy_above_hull_meV_per_atom": 0, "magnetic_order": "none"}, "notes_on_the_results": {"notes": ["The bands are r²SCAN's, corrected by a fit to HSE06's own levels at 40 k-points. Near the edges the fit misses a point that is left out of it by about 1 meV, on average.", "The bands have a gap of 4.48 eV, against a gap of 3.46 eV in r²SCAN with spin–orbit coupling.", "Within 0.3 eV of their bottom, the conduction bands have minima at Γ (one valley, shared by 2 bands) and at Γ (one valley, 0.10 eV higher).", "The highest power factor is sought among the dopings of 10¹⁷ to 10²¹ per cm³ that give the coefficient the carriers' own sign, and leave the Fermi level within 0.5 eV of the gap. At 300, 600 and 900 K it is still rising at one of those limits. At 300 K its coefficient is under 100 μV/K in size, so the carriers' own conduction of heat would leave a poor thermoelectric."], "on_the_method": {"known_error": "In our only tests with gaps over 1 eV in r²SCAN, on three oxides and TiCoSb, whose gaps reach 2.2 eV, it fell short of all 14 measured coefficients, typically by a third."}}, "run_times": {"this_property": ["r²SCAN+SOC single point with band energies, 4 runs (10 atoms, 4×4×4 k-mesh): from 8 s (bands at 5 k-points) to 16 s (bands at 20 k-points) on 4 vCPUs (AMD EPYC), summing to 44 s.", "r²SCAN+SOC single point with band energies (10 atoms, 4×4×4 k-mesh, bands at 59 k-points): 13 s on 16 vCPUs (AMD EPYC).", "Gaussian-process model of a hybrid's correction to the bands, 3 runs: 1 s each on 4 vCPUs (Intel Xeon), summing to 3 s.", "HSE06+SOC single point with band energies, 2 runs (10 atoms, 4×4×4 k-mesh, light settings): 54 s (bands at 14 k-points) and 67 s (bands at 18 k-points) on 16 vCPUs (AMD EPYC).", "BoltzTraP2, band interpolation and Boltzmann transport (10 atoms, 9 bands, 66 irreducible k-points): 11 s on 4 vCPUs (Intel Xeon).", "BoltzTraP2, band interpolation and search for valleys (10 atoms, 9 bands, 66 irreducible k-points): 5 s on 4 vCPUs (Intel Xeon).", "Together these used 40 vCPU-minutes."]}}